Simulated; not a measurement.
{"defect": "interstitial O", "place": "1.6 Å into the amorphous La₂O₃ from interface 2, amorphous La₂O₃ over amorphous SiO₂", "stack": "amorphous La₂O₃ on amorphous SiO₂", "series": ["interstitial O in a stack of amorphous La₂O₃ on amorphous SiO₂, by its depth at interface 2, amorphous La₂O₃ over amorphous SiO₂"], "model": "The clean cell has 195 atoms and is 11.0 × 11.0 Å in the plane. It repeats 13 Å of amorphous La₂O₃ and 13 Å of amorphous SiO₂, with no vacuum. The periodic stack has 13 Å of amorphous La₂O₃ and 13 Å of amorphous SiO₂, with two abrupt interfaces and no hydrogen. Both glasses were melted and quenched together, with walls to keep their cations from mixing, on the learned potential NEP89, and then annealed on the learned potential PET-MAD, while a restraint kept the layers from polarising along the normal. This one was chosen from 8 that r²SCAN relaxed, by their energies, gaps, built-in fields and odd coordinations. r²SCAN aged it by keeping whichever of 280 local disturbances lowered it, and relaxed its atoms and its period at a fixed area. It is one model of many possible local structures.", "method": "Plane-wave PAW DFT in our DFT code, with waves that fade out about a cutoff of 510 eV and end at 561, the one k-point (¼, ¼, ¼) and 0.01 eV of Gaussian smearing. The meta-GGA r²SCAN and the screened hybrid HSE06 each relaxed all the atoms, at a fixed lattice. The learned potential PET-MAD, which knows no charge, relaxed 74 starts near this site and proposed 24 forms. Rough neutral single points, and then the relaxed states' orbitals, suggested which charges could be stable with the Fermi level between about -1.6 and 5.3 eV on HSE06's scale below. No charge past ±4 was tried, nor past ±2 in a cell that differs from the clean one only by an O atom or an added H. r²SCAN relaxed the likeliest forms, and some that were built by rule, with the charge +2, +1, 0, −1 or −2. In each charge that it held, it also relaxed any new form among the lowest two that another learned potential found from those forms and 32 or more distortions. That search had two rounds, whose starts and forms are counted together, repeats included. The second had more and other distortions, and handed up to twice as many forms to r²SCAN. HSE06 relaxed the lowest of them and further starts, with the charge +1, 0, −1 or −2. Each charge's lowest state was then solved again, in every functional, with a free spin and a search for lower electronic states. A charge counts only if it stays at the defect. Its periodic images are removed by this study's own solution of Komsa and Pasquarello's model, with a Gaussian charge and a fitted dipole between layers of calculated permittivity, lined up at the far atoms. As a check, HSE06 relaxed each state again in a cell of twice the area, without that search. A layer's band edges are calculated apart, in the same functional on a k-mesh, and lined up by the potential at its inner atoms. They are the bulk material's, and lack a thin layer's confinement, though a monolayer's are those of the lone sheet. A crystal's have r²SCAN's shift from spin–orbit coupling, which nothing else has, and a glass's lie in the tails of its bands. No energy has vibrations or temperature.", "known_errors": "Against 10 measured levels of dangling bonds at Si and SiC under SiO₂, HSE06 was 0.58 eV off on average (28% of the gap). That failed our check, as it did no better between like cases than predicting no change. On Si its +1/0 levels were on average 0.31 eV too low (28%), and its 0/−1 levels 0.13 eV too high (12%). On SiC those of a C adatom over a second-layer C, which may not be the measured centre, were 2.01 eV too high (62%). Against 46 measured levels of main-group defects in bulk crystals, placed in the middle of such stacks' channels, HSE06 gave a value for 43, and was 0.13 eV off on average (7% of the gap). That missed our marks, but beat predicting no change between like cases. Against 24 measured levels of transition metals placed likewise, HSE06 was 0.18 eV off on average (13% of the gap). That passed our check. Against 9 measured levels in insulators, which are less surely assigned, HSE06 gave a value for 7, and was 0.54 eV off on average (8% of the insulator's calculated gap), mostly too low. That missed our marks, but beat predicting no change between like cases. Against 36 measured valence offsets at insulators, HSE06 was 0.73 eV off on average (36% of their size), mostly too low. That missed our marks, but beat predicting no change between like cases. HSE06's isotropic hyperfine couplings were a median of 22% from 9 measured ones. That missed our marks, but beat predicting no change between like cases. A 4×4 k-mesh moved r²SCAN's formation energies of seven defects by up to 0.03 eV (about 1%) in a stack on Si that is 12 Å wide, and a Si vacancy's by 0.18 eV (about 5%) in one of 11 Å. The search for forms had one round unless the method says two, and it can miss a lower one, above all in a glass. After one round, a harder search put some charge over 0.1 eV lower in r²SCAN in 18 of 70 random defects, by 0.55 eV on average (19% of those formation energies) and up to 1.3. After two, a third round did so in 8 of 50 others, by 0.47 eV on average (23% of those formation energies) and up to 1.0. A state with fewer than two unpaired electrons had our DFT code's light search for lower electronic states, and its standard one lowered none of 180 such states. In 139 defects, VASP's r²SCAN levels on the same structures differed by 0.02 eV on average (0.8% of the first layer's HSE06 gap).", "notes": ["In HSE06's charge −2 the stack has rebonded well beyond the defect, and an atom over 5 Å away has moved by over 1 Å. Its energy and levels include that rearrangement.", "In HSE06's charge 0 and −1 the added atom has displaced one of the stack's own, which leaves O160 as the interstitial. ", "In HSE06's charge −2 the added atom has pushed one of the stack's own over 2 Å away. The place given is the added atom's, and the trap may lie several Å from it.", "The defect may have further levels in its own layer's wider gap, since a charge whose orbital lies in the bands of amorphous La₂O₃ can't be kept on it here.", "In charge −2 it lies 0.5 Å into the amorphous La₂O₃ from interface 2, amorphous La₂O₃ over amorphous SiO₂.", "In the cell of twice the area, the stack rearranged far from the defect in charge −2, so that gives no check."], "conventions": "Edges, levels and orbitals count from each functional's own valence edge of amorphous La₂O₃, where that layer comes nearest to the defect. A formation energy has the Fermi level there, and exchanges atoms with O₂ molecules. Atoms keep their numbers in the clean stack. The near atoms' places count from the defect's centre, with z across the layers. Each is at its periodic image nearest that, so a bond may cross the cell's edge. An IAO charge is an atom's charge in our DFT code's intrinsic atomic orbitals. A distortion includes any shift of whole layers against each other, which so small a cell can exaggerate.", "band_edges_eV": {"HSE06": {"amorphous La₂O₃": {"valence": 0.0, "conduction": 4.72}, "amorphous SiO₂": {"valence": -2.17, "conduction": 5.31}}, "HISS": {"amorphous La₂O₃": {"valence": 0.0, "conduction": 5.35}, "amorphous SiO₂": {"valence": -2.46, "conduction": 6.08}}, "TASK": {"amorphous La₂O₃": {"valence": 0.0, "conduction": 4.85}, "amorphous SiO₂": {"valence": -2.23, "conduction": 6.26}}, "r²SCAN": {"amorphous La₂O₃": {"valence": 0.0, "conduction": 3.73}, "amorphous SiO₂": {"valence": -2.04, "conduction": 4.32}}}, "lowest held charges as the Fermi level rises through the gap of amorphous La₂O₃": {"HSE06": ["0", "−2"], "HISS": ["0", "−2"], "TASK": ["0", "−2"], "r²SCAN": ["0", "−2"]}, "charge_transition_levels": [{"charges": "0/−1", "eV": {"HSE06": 1.84, "HISS": 2.31, "TASK": 1.0, "r²SCAN": 0.96}, "against amorphous La₂O₃": {"in the gap": ["HSE06", "HISS", "TASK", "r²SCAN"]}, "in_HSE06": {"both_charges_can_be_the_lowest": false, "mass_weighted_distortion_angstrom_root_u": 7.2, "note": "The two charges differ in their bonds, so the distortion and any relaxation energy include that rebonding, which may have a barrier.", "from the edges of amorphous La₂O₃, eV": {"over_valence": 1.84, "under_conduction": 2.88}, "from the edges of amorphous SiO₂, eV": {"over_valence": 4.01, "under_conduction": 3.46}, "eV in a cell of twice the area": 1.89}}, {"charges": "0/−2", "eV": {"HSE06": 1.32, "HISS": 1.78, "TASK": 0.54, "r²SCAN": 0.54}, "against amorphous La₂O₃": {"in the gap": ["HSE06", "HISS", "TASK", "r²SCAN"]}, "in_HSE06": {"both_charges_can_be_the_lowest": true, "note": "The two charges differ in their bonds, so the distortion and any relaxation energy include that rebonding, which may have a barrier.", "from the edges of amorphous La₂O₃, eV": {"over_valence": 1.32, "under_conduction": 3.41}, "from the edges of amorphous SiO₂, eV": {"over_valence": 3.49, "under_conduction": 3.99}}}, {"charges": "−1/−2", "eV": {"HSE06": 0.79, "HISS": 1.25, "TASK": 0.08, "r²SCAN": 0.12}, "against amorphous La₂O₃": {"in the gap": ["HSE06", "HISS", "TASK", "r²SCAN"]}, "in_HSE06": {"both_charges_can_be_the_lowest": false, "mass_weighted_distortion_angstrom_root_u": 18.7, "note": "The two charges differ in their bonds, so the distortion and any relaxation energy include that rebonding, which may have a barrier.", "note_on_the_distortion": "Its largest move is O79's, about 6 Å from the defect, and may be a rearrangement of the stack's own. The atoms within 5 Å of the defect give 12.2 Å√u.", "from the edges of amorphous La₂O₃, eV": {"over_valence": 0.79, "under_conduction": 3.93}, "from the edges of amorphous SiO₂, eV": {"over_valence": 2.96, "under_conduction": 4.51}, "at the fixed atoms of charge −1": {"vertical_level_eV": 2.78, "relaxation_energy_eV": 1.99}}}], "U = E(q+1) + E(q−1) − 2E(q), in eV, by q": {"−1": {"HSE06": -1.05, "HISS": -1.06, "TASK": -0.92, "r²SCAN": -0.85}}, "charge_states": [{"charge": "0", "formation_energy_eV": {"HSE06": 0.02, "HISS": -0.09, "r²SCAN": -0.13}, "in_HSE06": {"net_spin_moment_mu_B": 0, "atoms": [{"atom": "O196", "bonds_angstrom": {"Si115": 1.614, "La9": 2.32, "La32": 2.537}, "bond_angles_degrees": [112.1, 119.7, 128.2], "iao_charge": -0.84}, {"atom": "La9", "bonds_angstrom": {"O193": 2.229, "O196": 2.32, "O52": 2.398, "O51": 2.479, "O83": 2.734, "O182": 2.839}, "iao_charge": 1.26, "iao_charge_in_the_clean_stack": 1.26}, {"atom": "O160", "bonds_angstrom": {"O39": 1.461, "La2": 2.387, "La6": 2.535, "La29": 2.676}, "bond_angles_degrees": [74.1, 79.4, 96.2, 101.3, 133.0, 153.5], "iao_charge": -0.39, "iao_charge_in_the_clean_stack": -0.84}, {"atom": "La10", "bonds_angstrom": {"O56": 2.319, "O87": 2.327, "O86": 2.368, "O178": 2.495, "O75": 2.543, "O195": 2.91}, "iao_charge": 1.11, "iao_charge_in_the_clean_stack": 1.1}, {"atom": "O81", "bonds_angstrom": {"La14": 2.214, "La33": 2.41, "La23": 2.514}, "bond_angles_degrees": [92.6, 110.2, 146.3], "iao_charge": -0.71, "iao_charge_in_the_clean_stack": -0.73}, {"atom": "La32", "bonds_angstrom": {"O139": 2.369, "O76": 2.377, "O87": 2.388, "O53": 2.438, "O196": 2.537, "O188": 2.562}, "iao_charge": 1.2, "iao_charge_in_the_clean_stack": 1.2}, {"atom": "Si115", "bonds_angstrom": {"O196": 1.614, "O194": 1.62, "O49": 1.625, "O82": 1.649}, "bond_angles_degrees": [102.4, 103.9, 107.8, 109.0, 113.3, 119.7], "iao_charge": 1.72, "iao_charge_in_the_clean_stack": 1.71}], "new_bonds_angstrom": {"La2–O160": 2.39, "La6–O160": 2.53, "La9–O196": 2.32, "La29–O160": 2.68, "La32–O196": 2.54, "O39–O160": 1.46, "Si115–O196": 1.61}, "broken_bonds_angstrom": {"La9–O160": 4.59, "La10–O81": 3.26, "La32–O160": 5.22, "Si115–O160": 3.46}, "largest_move_of_a_host_atom_angstrom": {"within 5 Å": 3.81, "beyond": 0.33}, "included_correction_for_periodic_images_eV": 0.0, "near_atoms_angstrom": {"O196": [0.0, 0.0, 0.0], "Si115": [0.96, 1.05, -0.75], "La9": [0.32, -2.28, -0.3], "La32": [-1.77, 1.16, 1.39], "O49": [2.25, 0.16, -1.18], "O194": [1.16, 2.33, 0.22], "O82": [0.3, 1.44, -2.21], "O139": [-0.54, -0.12, 2.96], "O51": [-1.87, -2.34, 0.85], "O188": [-3.25, -0.27, -0.14], "O193": [1.61, -2.54, 1.5], "La2": [1.74, -0.61, 2.92], "O159": [-1.47, 3.03, -1.23], "Si108": [-3.23, -1.84, 0.06], "Si98": [-0.66, 2.66, -2.6], "O160": [3.4, 0.52, 1.64], "O182": [-1.0, -2.41, -2.81], "O52": [2.44, -3.03, -1.13], "O53": [-3.53, 2.47, 0.32], "La14": [-1.88, -2.06, 3.35], "O76": [-3.72, 0.39, 2.52], "O87": [-1.85, 2.46, 3.4], "O83": [-1.18, -4.38, -1.19], "La29": [2.78, 2.99, 2.46], "O39": [4.2, -0.56, 2.23], "O86": [-1.55, 4.74, 1.15], "O81": [-0.19, -3.31, 4.04], "La6": [-5.23, 0.86, 0.79], "O75": [0.82, 4.69, 2.49], "La33": [1.88, -4.39, 3.43], "La10": [-1.5, 4.75, 3.52], "O56": [-3.15, -4.69, 3.01], "La23": [0.8, -2.36, 6.15], "O195": [-4.03, 4.12, 4.81], "O178": [-1.54, 5.04, 6.0]}}, "change of HSE06's formation energy in a cell of twice the area, eV": -0.06, "higher_forms_without_the_electronic_search": {"HSE06": [{"eV_higher": 0.15, "net_spin_moment_mu_B": 0, "new_bonds_angstrom": {"La2–O160": 2.48, "La2–O196": 2.67, "La6–O138": 2.94, "La6–O160": 2.73, "La9–O49": 2.58, "La9–O196": 2.38, "La14–O56": 2.44, "La14–O176": 2.95, "La19–O168": 2.91, "La29–O160": 2.4, "La32–O196": 2.57, "La34–O62": 2.75, "La35–O178": 2.53, "O79–O139": 1.46, "Si115–O196": 1.67}, "broken_bonds_angstrom": {"La8–O178": 3.44, "La9–O83": 3.31, "La9–O160": 4.03, "La14–O79": 3.37, "La23–O81": 3.63, "La30–O51": 3.43, "La32–O139": 3.85, "La32–O160": 4.73, "La33–O41": 3.8}}], "r²SCAN": [{"eV_higher": 0.04, "net_spin_moment_mu_B": 0, "new_bonds_angstrom": {"La2–O160": 2.57, "La2–O196": 2.62, "La6–O160": 2.82, "La9–O49": 2.59, "La9–O196": 2.38, "La10–O195": 2.86, "La14–O56": 2.57, "La14–O176": 3.12, "La29–O160": 2.42, "La32–O196": 2.59, "La35–O178": 2.56, "O79–O139": 1.49, "Si115–O196": 1.68}, "broken_bonds_angstrom": {"La8–O178": 3.42, "La9–O83": 3.21, "La9–O160": 4.11, "La32–O139": 3.47, "La32–O160": 4.63}}, {"eV_higher": 0.36, "net_spin_moment_mu_B": 0, "new_bonds_angstrom": {"La2–O196": 2.44, "La10–O195": 2.83, "La14–O56": 2.63, "La14–O196": 2.5, "La23–O139": 3.0, "La31–O79": 2.6, "La32–O196": 2.5, "La35–O178": 2.6, "O139–O196": 1.49}, "broken_bonds_angstrom": {"La8–O178": 3.46, "La14–O79": 4.45, "La23–O81": 3.34, "La24–O62": 3.18, "La27–O55": 3.43, "La32–O139": 3.61}}, {"eV_higher": 0.67, "net_spin_moment_mu_B": 0, "new_bonds_angstrom": {"La9–O196": 2.86, "La14–O56": 2.81, "La14–O196": 2.45, "La32–O196": 2.57, "O139–O196": 1.47}, "broken_bonds_angstrom": {"La9–O83": 3.18, "La14–O139": 3.63}}, {"eV_higher": 1.52, "net_spin_moment_mu_B": 0, "new_bonds_angstrom": {"La2–O196": 2.78, "La9–O196": 2.37, "La32–O196": 2.47, "O160–O196": 1.49}}]}}, {"charge": "−1", "formation_energy_eV": {"HSE06": 1.86, "HISS": 2.22, "r²SCAN": 0.83}, "in_HSE06": {"net_spin_moment_mu_B": 1, "atoms": [{"atom": "O196", "bonds_angstrom": {"Si115": 1.613, "La9": 2.308, "La32": 2.548}, "bond_angles_degrees": [111.7, 119.6, 128.5], "iao_charge": -0.83}, {"atom": "O160", "bonds_angstrom": {"La2": 2.404, "La29": 2.426, "La6": 2.535}, "bond_angles_degrees": [100.0, 108.6, 124.8], "iao_charge": -0.47, "iao_charge_in_the_clean_stack": -0.84}, {"atom": "La9", "bonds_angstrom": {"O193": 2.225, "O196": 2.308, "O52": 2.398, "O51": 2.453, "O83": 2.81, "O182": 2.866}, "iao_charge": 1.25, "iao_charge_in_the_clean_stack": 1.26}, {"atom": "La32", "bonds_angstrom": {"O76": 2.376, "O87": 2.399, "O139": 2.41, "O53": 2.426, "O196": 2.548, "O188": 2.564}, "iao_charge": 1.2, "iao_charge_in_the_clean_stack": 1.2}, {"atom": "Si115", "bonds_angstrom": {"O196": 1.613, "O194": 1.616, "O49": 1.63, "O82": 1.655}, "bond_angles_degrees": [101.8, 103.4, 108.1, 108.7, 111.6, 122.3], "iao_charge": 1.72, "iao_charge_in_the_clean_stack": 1.71}], "new_bonds_angstrom": {"La2–O160": 2.4, "La6–O160": 2.54, "La9–O196": 2.31, "La29–O160": 2.43, "La32–O196": 2.55, "Si115–O196": 1.61}, "broken_bonds_angstrom": {"La9–O160": 4.62, "La32–O160": 4.99, "Si115–O160": 3.18}, "largest_move_of_a_host_atom_angstrom": {"within 5 Å": 3.59, "beyond": 0.4}, "hirshfeld_spins": {"O160": 0.7, "O39": 0.22}, "hyperfine_couplings_MHz": [{"atom": "O160", "isotope": "O-17", "isotropic": -44.8, "principal_values": [-272.2, 68.6, 69.3]}, {"atom": "O39", "isotope": "O-17", "isotropic": -48.5, "principal_values": [-125.0, -10.4, -10.2]}, {"atom": "La13", "isotope": "La-139", "isotropic": 45.9, "principal_values": [38.5, 39.1, 60.2]}, {"atom": "La29", "isotope": "La-139", "isotropic": 31.0, "principal_values": [20.4, 21.5, 51.2]}], "localised_orbitals": [{"eV": 2.48, "spin": "down", "filling": 0.0, "share_on_the_near_atoms": 0.68, "largest_shares": {"O160": 0.63, "O39": 0.2}}], "included_correction_for_periodic_images_eV": 0.01, "near_atoms_angstrom": {"O196": [-0.07, 0.02, -0.06], "Si115": [0.89, 1.06, -0.82], "La9": [0.32, -2.25, -0.26], "O49": [2.18, 0.16, -1.25], "La32": [-1.81, 1.2, 1.37], "O194": [1.04, 2.38, 0.11], "O82": [0.23, 1.43, -2.29], "O139": [-0.46, -0.05, 2.92], "O51": [-1.86, -2.36, 0.85], "O188": [-3.3, -0.29, -0.09], "O193": [1.57, -2.5, 1.56], "La2": [1.91, -0.45, 2.84], "O159": [-1.55, 2.99, -1.25], "O160": [3.17, 0.99, 1.39], "Si108": [-3.24, -1.86, 0.06], "Si98": [-0.73, 2.67, -2.61], "O182": [-0.98, -2.45, -2.8], "O52": [2.43, -3.04, -1.1], "O53": [-3.62, 2.43, 0.31], "O76": [-3.68, 0.38, 2.58], "O87": [-1.85, 2.48, 3.4], "O83": [-1.19, -4.43, -1.2], "La29": [2.78, 3.13, 2.48], "La6": [-5.35, 0.76, 0.93]}}, "change of HSE06's formation energy in a cell of twice the area, eV": -0.01, "higher_forms_without_the_electronic_search": {"HSE06": [{"eV_higher": 0.15, "net_spin_moment_mu_B": 1, "new_bonds_angstrom": {"La2–O160": 2.55, "La2–O196": 2.67, "La6–O160": 2.86, "La9–O49": 2.61, "La9–O196": 2.33, "La14–O56": 2.71, "La29–O160": 2.42, "La32–O196": 2.58, "Si115–O196": 1.67}, "broken_bonds_angstrom": {"La9–O83": 3.22, "La9–O160": 4.09, "La32–O160": 4.6}}], "r²SCAN": [{"eV_higher": 0.05, "net_spin_moment_mu_B": 1, "new_bonds_angstrom": {"La2–O160": 2.58, "La2–O196": 2.65, "La6–O160": 2.85, "La9–O49": 2.62, "La9–O196": 2.34, "La14–O56": 2.8, "La29–O160": 2.44, "La32–O196": 2.59, "Si115–O196": 1.67}, "broken_bonds_angstrom": {"La9–O83": 3.17, "La9–O160": 4.12, "La32–O160": 4.59}}]}}, {"charge": "−2", "formation_energy_eV": {"HSE06": 2.66, "HISS": 3.47}, "in_HSE06": {"net_spin_moment_mu_B": 0, "atoms": [{"atom": "O196", "bonds_angstrom": {"Si115": 1.663, "La9": 2.308, "La32": 2.548, "La2": 2.629}, "bond_angles_degrees": [97.4, 97.9, 106.7, 107.6, 110.8, 130.9], "iao_charge": -0.8}, {"atom": "La8", "bonds_angstrom": {"O132": 2.288, "O153": 2.349, "O81": 2.416, "O66": 2.434, "O178": 2.594, "O56": 2.796}, "iao_charge": 1.06, "iao_charge_in_the_clean_stack": 1.1}, {"atom": "O168", "bonds_angstrom": {"La12": 2.268, "La3": 2.359, "La11": 2.53}, "bond_angles_degrees": [97.5, 115.1, 134.5], "iao_charge": -0.75, "iao_charge_in_the_clean_stack": -0.77}, {"atom": "O195", "bonds_angstrom": {"La22": 2.325, "La16": 2.378, "La3": 2.42, "La10": 2.802}, "bond_angles_degrees": [97.8, 98.3, 99.0, 108.5, 109.7, 141.3], "iao_charge": -0.72, "iao_charge_in_the_clean_stack": -0.72}, {"atom": "La9", "bonds_angstrom": {"O193": 2.253, "O196": 2.308, "O52": 2.397, "O51": 2.482, "O49": 2.611, "O182": 2.863}, "iao_charge": 1.24, "iao_charge_in_the_clean_stack": 1.26}, {"atom": "O83", "bonds_angstrom": {"Si91": 1.594, "La30": 2.619, "La21": 2.662}, "bond_angles_degrees": [91.1, 95.4, 172.9], "iao_charge": -0.9, "iao_charge_in_the_clean_stack": -0.9}, {"atom": "O160", "bonds_angstrom": {"Si115": 1.707, "La29": 2.437, "La2": 2.61, "La6": 2.943}, "bond_angles_degrees": [92.0, 96.4, 97.0, 101.6, 112.9, 144.5], "iao_charge": -0.85, "iao_charge_in_the_clean_stack": -0.84}, {"atom": "La10", "bonds_angstrom": {"O87": 2.281, "O86": 2.335, "O56": 2.36, "O178": 2.481, "O75": 2.498, "O195": 2.802}, "iao_charge": 1.07, "iao_charge_in_the_clean_stack": 1.1}], "new_bonds_angstrom": {"La2–O160": 2.61, "La2–O196": 2.63, "La6–O160": 2.94, "La8–O81": 2.42, "La9–O49": 2.61, "La9–O196": 2.31, "La14–O176": 3.1, "La18–O55": 3.0, "La29–O160": 2.44, "La31–O79": 2.68, "La32–O194": 2.89, "La32–O196": 2.55, "Si115–O196": 1.66}, "broken_bonds_angstrom": {"La8–O168": 3.56, "La8–O195": 3.31, "La9–O83": 3.21, "La9–O160": 4.11, "La10–O81": 3.38, "La14–O79": 4.08, "La27–O55": 3.64, "La31–O45": 3.32, "La32–O160": 4.46, "La33–O81": 3.3}, "largest_move_of_a_host_atom_angstrom": {"within 5 Å": 3.13, "beyond": 1.16}, "included_correction_for_periodic_images_eV": -0.04, "near_atoms_angstrom": {"O196": [0.35, 0.15, 0.55], "Si115": [1.35, 1.24, -0.21], "La9": [0.53, -1.94, -0.41], "O82": [0.46, 1.5, -1.72], "O49": [2.16, -0.06, -1.19], "La32": [-1.7, 1.45, 1.33], "O194": [0.76, 2.7, 0.47], "O51": [-1.69, -2.25, 0.65], "O188": [-3.12, -0.17, -0.2], "O160": [2.73, 1.31, 0.79], "La2": [1.85, -0.29, 2.66], "O139": [-0.57, -0.09, 3.21], "O193": [1.64, -2.41, 1.5], "Si98": [-0.57, 2.54, -2.35], "Si108": [-3.1, -1.74, -0.06], "O159": [-1.56, 3.04, -1.16], "O182": [-0.93, -2.43, -2.82], "O52": [2.53, -3.05, -1.11], "O87": [-1.75, 2.6, 3.3], "Si91": [-2.05, -3.52, -2.28], "La29": [2.7, 3.23, 2.3], "O83": [-1.25, -4.46, -1.28], "La21": [0.29, 4.9, 0.15], "O86": [-1.66, 4.79, 1.12], "La6": [-5.37, 0.83, 0.91], "O81": [-1.02, -2.99, 4.61], "O75": [0.76, 5.09, 2.48], "La30": [-3.22, -4.77, 0.41], "La10": [-1.54, 4.87, 3.45], "O56": [-3.2, -4.55, 2.9], "La16": [-4.4, 1.82, 4.17], "O66": [-3.65, -1.61, 4.94], "O195": [-3.97, 4.12, 4.62], "La8": [-3.04, -3.87, 5.61], "O178": [-1.46, 5.1, 5.92], "O132": [-5.26, -3.99, 5.06], "La22": [-5.41, 5.4, 3.32], "La3": [-3.2, 3.88, 6.9], "O153": [-3.0, -2.88, 7.74], "La11": [3.97, -4.8, 6.37], "O168": [-5.13, 5.04, 7.58], "La12": [4.61, 3.98, 9.15]}}, "higher_forms_without_the_electronic_search": {"HSE06": [{"eV_higher": 0.11, "net_spin_moment_mu_B": 0, "new_bonds_angstrom": {"La2–O160": 2.6, "La2–O196": 2.53, "La6–O160": 2.66, "La8–O81": 2.54, "La9–O49": 2.63, "La9–O82": 2.51, "La9–O143": 3.1, "La9–O196": 2.36, "La14–O176": 2.72, "La17–O89": 2.49, "La18–O55": 2.63, "La19–O168": 2.57, "La29–O160": 2.47, "La31–O79": 2.79, "La32–O51": 3.04, "La32–O196": 2.59, "La34–O62": 2.54, "La35–O178": 2.7, "Si115–O196": 1.63}, "broken_bonds_angstrom": {"La8–O168": 3.27, "La8–O178": 3.59, "La9–O83": 3.63, "La9–O160": 4.24, "La14–O79": 4.04, "La17–O142": 3.59, "La19–O177": 3.2, "La21–O159": 3.23, "La24–O62": 3.32, "La27–O55": 3.79, "La30–O51": 3.72, "La31–O45": 3.36, "La32–O160": 4.78, "La33–O58": 3.71, "O82–Si115": 3.04}}], "r²SCAN": [{"eV_higher": 0.06, "net_spin_moment_mu_B": 0, "new_bonds_angstrom": {"La2–O160": 2.6, "La2–O196": 2.54, "La6–O160": 2.65, "La8–O81": 2.58, "La9–O49": 2.68, "La9–O82": 2.63, "La9–O196": 2.36, "La10–O195": 2.8, "La14–O176": 2.95, "La17–O89": 2.68, "La18–O55": 2.72, "La29–O160": 2.48, "La31–O79": 2.72, "La32–O196": 2.61, "La35–O178": 2.73, "Si115–O196": 1.63}, "broken_bonds_angstrom": {"La8–O178": 3.48, "La9–O83": 3.54, "La9–O160": 4.23, "La14–O79": 4.08, "La24–O62": 3.35, "La27–O55": 3.75, "La30–O51": 3.5, "La32–O160": 4.79, "La33–O58": 3.61, "O82–Si115": 2.98}}, {"eV_higher": 0.16, "net_spin_moment_mu_B": 0, "new_bonds_angstrom": {"La2–O160": 2.61, "La2–O196": 2.68, "La6–O160": 2.93, "La9–O49": 2.66, "La9–O196": 2.29, "La29–O160": 2.45, "La32–O194": 2.92, "La32–O196": 2.58, "Si115–O196": 1.66}, "broken_bonds_angstrom": {"La9–O160": 4.14, "La32–O160": 4.48}}]}}], "to_add_to_HSE06's_formation_energies_eV": {"with O from amorphous SiO₂ that is in equilibrium with the element Si": 4.29}, "charges_tried_and_not_held": {"HSE06": {"+1": "the charge or a change of bonds went elsewhere in the stack"}, "r²SCAN": {"+2": "the charge or a change of bonds went elsewhere in the stack", "+1": "the charge or a change of bonds went elsewhere in the stack"}}, "agreement_of_the_functionals": {"formation_energies_of_one_sign": "2 of 3"}, "run_times": ["r²SCAN relaxation in our DFT code (195 atoms): 94 s on 16 vCPUs (AMD EPYC).", "search of the defect's forms with the learned potential PET-MAD, 2 runs (196 atoms): 217 to 451 s each on 16 vCPUs (AMD EPYC, Intel Xeon).", "r²SCAN single point with a search for lower states in our DFT code (195 atoms): 114 s on 16 vCPUs (AMD EPYC).", "r²SCAN rough single points on the proposed forms in our DFT code, 6 runs (196 atoms): 141 to 157 s each on 16 vCPUs (AMD EPYC 9755, Intel Xeon 6975P-C).", "r²SCAN relaxation in our DFT code, 22 runs (195 to 196 atoms): 12 to 32 s each on one H100.", "relaxations with a learned potential, and not DFT, 6 runs (196 atoms): 9 to 23 s each on one shared H100.", "r²SCAN single point with a search for lower states in our DFT code, 4 runs (196 atoms): 12 to 13 s each on one H100.", "HSE06 relaxation in our DFT code (195 atoms): 438 s on 16 vCPUs (AMD EPYC).", "HSE06 single point with a search for lower states in our DFT code (195 atoms): 28 s on one H200.", "HSE06 relaxation in our DFT code, 11 runs (196 to 391 atoms): 18 to 99 s each on one H100.", "HSE06 single point with a search for lower states in our DFT code, 4 runs (196 atoms): 30 to 38 s each on one H100.", "HISS single point with a search for lower states in our DFT code, 3 runs (196 atoms): 43 to 54 s each on one H100.", "HISS single point with a search for lower states in our DFT code (195 atoms): 43 s on one H200.", "TASK single point with a search for lower states in our DFT code, 3 runs (196 atoms): 11 to 12 s each on one H100.", "TASK single point with a search for lower states in our DFT code (195 atoms): 116 s on 16 vCPUs (AMD EPYC)."]}